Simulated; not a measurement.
{"formula": "RaEuF5", "space_group": "C2/c", "property": "orbital make-up of the electronic states", "method": {"name": "r²SCAN, with Löwdin's projections of the states", "program": "our DFT code", "known_error": "In our tests on 61 crystals, our DFT code and VASP agreed within 0.05 eV on a centre and 1 point on a share nine times in ten, but another choice of orbitals often changes a share by 10 to 60% of itself, and typically moves a centre by 0.1 eV, or by 0.3 for an early metal's d and 0.7 for a metal's p."}, "notes": ["Our DFT code projects the states on free atoms' orbitals, made orthogonal by Löwdin's method, and our own script averages over energy, so counts and shares are approximate.", "A shell's centre is the mean energy of the middle 80% of its filled states, over all its element's atoms, and its marks are the means around their 10% and 90% points. Its count includes its share of the bonds, so a formally empty shell has one too.", "What a shell has below the lowest energy that is counted, as in the 2s bands of N, O and F, is left out, so its count can be short.", "Energies are from the valence-band top, and states are counted down to −12 eV. A shell may have gaps between its marks, so its centre is a mean and needn't be a level. Weight in a distant band can pull a mark far out, and the centre too.", "The shares of the highest filled and the lowest empty state are means over any states that are degenerate with them. Those within 0.3 eV can differ, since a flatter band nearby can outweigh that state.", "The rest of the states lies in shells that aren't named, such as most elements' outer s, or in no orbital, as between the atoms. Most metals' empty p shells aren't projected on, so their neighbours' counts and shares take in part of that weight.", "The empty d shell of Ra is projected on for the shares, and not for the counts.", "The d shells of Ra and Eu are wide enough to take in part of the neighbours' states, so their weight in the filled states can be too high.", "These states are calculated without spin–orbit coupling, which would split Eu 4f.", "The remaining notes are on the crystal's structure and ground state.", "Nearly all the compounds of Ra from which the hull is built are copies of like elements' compounds, so a missing competing phase is likelier than usual.", "r²SCAN puts Eu's filled 4f levels too high, which narrows the gap of a compound of divalent Eu or closes it, and its volume can be 5% too small. It also binds trivalent Eu too weakly, by about 0.6 eV for each Eu atom beyond its usual error, in our test against measurement.", "Beside the open 4f shell of trivalent Ce, Eu or Yb, the gap in r²SCAN usually opens at the 4f levels, and was 4 to 8 times too narrow in our tests on five oxides.", "With spin–orbit coupling a gap in r²SCAN is usually too narrow, so it needn't be nearer the real one than the gap without.", "r²SCAN can choose the wrong magnetic order, or give one to a crystal that really has none."], "caution": "The crystal's structure or ground state is in some doubt; see the notes after the results.", "structure": {"cell": {"a": 4.531, "b": 16.647, "c": 6.057, "beta": 92.57}, "sites": [["Ra", "4e", 0, 0.1726, 0.25], ["Eu", "4e", 0, 0.4271, 0.25], ["F", "4e", 0, 0.885, 0.25], ["F", "8f", 0.0142, 0.3167, 0.0147], ["F", "8f", 0.2213, 0.4644, 0.5933]], "relaxed_in": "r²SCAN", "starting_structure": "a guess, made by putting other elements into another crystal's structure, with its cell estimated from like compounds, by learned potentials and a fit to DFT's volumes"}, "values": {"filled_shells": {"Eu 5d": {"electrons_per_atom": 1.0, "centre_eV": -3.15, "lower_mark_eV": -4.5, "upper_mark_eV": -2.3}, "Eu 4f": {"electrons_per_atom": 6.1, "centre_eV": -0.54, "lower_mark_eV": -1.7, "upper_mark_eV": 0.0}, "F 2p": {"electrons_per_atom": 5.6, "centre_eV": -2.33, "lower_mark_eV": -3.4, "upper_mark_eV": -1.5}}, "shares_within_0.3_eV_of_the_valence_band_top_percent": {"Eu 4f": 92, "F 2p": 7, "the rest": 1}, "shares_within_0.3_eV_of_the_conduction_band_bottom_percent": {"Eu 4f": 92, "F 2p": 7, "the rest": 1}, "shares_of_the_highest_filled_state_percent": {"Eu 4f": 89, "F 2p": 10, "the rest": 1}, "shares_of_the_lowest_empty_state_percent": {"Eu 4f": 93, "F 2p": 6, "Eu 5d": 1, "the rest": 1}}, "ground_state": {"method": "r²SCAN", "program": "our DFT code", "energy_above_hull_meV_per_atom": 0, "magnetic_order": "antiferromagnetic", "kind_of_order_is_decided_in_this_method": false}, "notes_on_the_results": {"notes": ["The remaining notes are on the crystal's structure and ground state.", "Its Eu has a moment of about 6 μB, which marks it as trivalent, or nearly so. The real trivalent ion has no moment in its ground state, since its orbital moment, which is left out here, cancels its spin. r²SCAN also puts its one empty majority-spin 4f level at or just above the Fermi level, which closes any real gap or makes it far too narrow.", "The magnetic order is undecided, since the lowest states are too close to rank with confidence.", "The gap depends on the order: in r²SCAN and on the same k-points, another state, with a net moment of 6.0 μB per formula unit, has a gap that is 0.07 eV narrower."]}, "run_times": {"this_property": ["Our DFT code, r²SCAN single point with density of states, 2 runs (14 atoms, 144 k-points, 1,521-point k-mesh for the density of states, spin-polarised): 2.8 to 3.8 min each on 16 vCPUs (AMD EPYC).", "Of these, the runs added for the analysis of the shells (methods run: r²SCAN) used 61 vCPU-minutes.", "Of these, the runs added for the analysis of the band edges (methods run: r²SCAN) used 45 vCPU-minutes.", "A calculation may also rest on runs that weren't added for it."]}}